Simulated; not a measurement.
{"formula": "Sr3Cr2O8", "space_group": "R-3m", "property": "magnetic order and moments", "units": {"net spin moment": "μB per formula unit", "spin moment of Cr": "μB"}, "notes": ["An atom's calculated moment is the spin within a sphere whose radius is about 0.4 of its shortest bond. That isn't what is measured: in an ionic crystal it leaves out part of the ion's spin, a tenth in one test. So no difference from a measured moment is worked out.", "The measured volume is a single paper's, mostly at room temperature, and other papers' can differ from it by 1 or 2%.", "A ground state's magnetic order is among collinear orders.", "A ground state's net spin moment is of the spins alone.", "A ground state's spin moment of Cr is of the spin within an atomic sphere.", "A hybrid's magnetic order is among a few collinear orders from r²SCAN's search.", "The starting structure is a measured one from the Crystallography Open Database, with 13 atoms in the primitive cell.", "The ground states with a U are in r²SCAN+U (U = 1 eV on Cr) and PBE+U (U = 2.8 eV on Cr).", "Each ground state has the lowest of a few collinear magnetic orders, which needn't be the real crystal's.", "A method without structure_from relaxed the crystal itself. Its time sums all of its runs on this crystal, with any search of magnetic orders. A method with structure_from starts from that ground state, whose runs its time leaves out, and so does one with relaxed_again_from, which then relaxes the crystal by its own method. Runs on elements and free atoms, which many crystals share, are mostly left out too. Machines differ, so like runs' times can differ severalfold. K-points are counted before symmetry."], "notes_on_several_methods": [{"methods": ["LDA", "BLYP", "PBE", "PBEsol", "revPBE", "RPBE", "PBE+D3", "revPBE+D3", "r²SCAN", "r²SCAN+D3", "r²SCAN+D4", "r²SCAN+rVV10"], "note": "The ground state's runs didn't search the filling of the open d or f shell, so a state of lower energy, perhaps with a gap, may have been missed."}], "calculated": {"the local density approximation": [{"method": "LDA", "program": "dft", "values": {"magnetic order": "ferromagnetic", "net spin moment": 2.0, "spin moment of Cr": 0.68}, "volume_above_measured_percent": -6.5, "vCPU_hours": 1.6, "longest_run": "LDA relaxation (13 atoms, 240 k-points, spin-polarised, 9 steps): 78 s on 16 vCPUs (AMD EPYC)"}], "GGAs": [{"method": "BLYP", "program": "dft", "values": {"magnetic order": "ferromagnetic", "net spin moment": 2.0, "spin moment of Cr": 0.73}, "volume_above_measured_percent": 6.5, "vCPU_hours": 2.5, "longest_run": "BLYP relaxation (13 atoms, 200 k-points, spin-polarised, 11 steps): 2.0 min on 16 vCPUs (Intel Xeon)"}, {"method": "PBE", "program": "dft", "values": {"magnetic order": "ferromagnetic", "net spin moment": 2.0, "spin moment of Cr": 0.72}, "volume_above_measured_percent": 2.7, "vCPU_hours": 1.4, "longest_run": "PBE relaxation (13 atoms, 240 k-points, spin-polarised, 8 steps): 54 s on 16 vCPUs (AMD EPYC)"}, {"method": "PBEsol", "program": "dft", "values": {"magnetic order": "ferromagnetic", "net spin moment": 2.0, "spin moment of Cr": 0.71}, "volume_above_measured_percent": -2.5, "vCPU_hours": 2.4, "longest_run": "PBEsol relaxation (13 atoms, 240 k-points, spin-polarised, 11 steps): 2.7 min on 16 vCPUs (Intel Xeon)"}, {"method": "revPBE", "program": "dft", "values": {"magnetic order": "ferromagnetic", "net spin moment": 2.0, "spin moment of Cr": 0.74}, "volume_above_measured_percent": 6.3, "vCPU_hours": 2.5, "longest_run": "revPBE relaxation (13 atoms, 200 k-points, spin-polarised, 10 steps): 3.4 min on 16 vCPUs (AMD EPYC)"}, {"method": "RPBE", "program": "dft", "values": {"magnetic order": "ferromagnetic", "net spin moment": 2.0, "spin moment of Cr": 0.74}, "volume_above_measured_percent": 7.6, "vCPU_hours": 2.6, "longest_run": "RPBE relaxation (13 atoms, 200 k-points, spin-polarised, 12 steps): 2.4 min on 16 vCPUs (Intel Xeon)"}], "GGAs with dispersion forces": [{"method": "PBE+D3", "program": "dft", "values": {"magnetic order": "ferromagnetic", "net spin moment": 2.0, "spin moment of Cr": 0.72}, "volume_above_measured_percent": 0.0, "vCPU_hours": 1.9, "longest_run": "PBE+D3 relaxation (13 atoms, 245 k-points, spin-polarised, 6 steps): 64 s on 16 vCPUs (AMD EPYC)"}, {"method": "revPBE+D3", "program": "dft", "values": {"magnetic order": "ferromagnetic", "net spin moment": 2.0, "spin moment of Cr": 0.73}, "volume_above_measured_percent": 0.9, "vCPU_hours": 1.6, "longest_run": "revPBE+D3 relaxation (13 atoms, 525 k-points, spin-polarised, 2 steps): 54 s on 16 vCPUs (Intel Xeon)"}], "meta-GGAs": [{"method": "r²SCAN", "program": "dft", "qualified_as": {"magnetic order": "undecided"}, "values": {"magnetic order": "ferromagnetic", "net spin moment": 2.0, "spin moment of Cr": 0.75}, "volume_above_measured_percent": -0.4, "vCPU_hours": 15, "longest_run": "r²SCAN relaxation (26 atoms, 120 k-points, spin-polarised, 10 steps): 10 min on 16 vCPUs (Intel Xeon)"}, {"method": "r²SCAN+D3", "program": "dft", "qualified_as": {"magnetic order": "undecided"}, "values": {"magnetic order": "ferromagnetic", "net spin moment": 2.0, "spin moment of Cr": 0.75}, "volume_above_measured_percent": -1.6, "vCPU_hours": 26, "longest_run": "r²SCAN+D3 relaxation (26 atoms, 392 k-points, spin-polarised, 9 steps): 18 min on 16 vCPUs (Intel Xeon)"}, {"method": "r²SCAN+D4", "program": "dft", "qualified_as": {"magnetic order": "undecided"}, "values": {"magnetic order": "ferromagnetic", "net spin moment": 2.0, "spin moment of Cr": 0.75}, "volume_above_measured_percent": -1.0, "vCPU_hours": 23, "longest_run": "r²SCAN+D4 relaxation (26 atoms, 60 k-points, spin-polarised, 10 steps): 14 min on 16 vCPUs (Intel Xeon)"}, {"method": "r²SCAN+rVV10", "program": "dft", "qualified_as": {"magnetic order": "undecided"}, "values": {"magnetic order": "ferromagnetic", "net spin moment": 2.0, "spin moment of Cr": 0.75}, "volume_above_measured_percent": -1.8, "vCPU_hours": 16, "longest_run": "r²SCAN+rVV10 relaxation (13 atoms, 567 k-points, spin-polarised, 2 steps): 7.0 min on 16 vCPUs (Intel Xeon)"}], "functionals with a Hubbard U": [{"method": "PBE+U", "program": "dft", "values": {"magnetic order": "ferromagnetic", "net spin moment": 2.0, "spin moment of Cr": 0.78}, "volume_above_measured_percent": 3.0, "vCPU_hours": 4.0, "longest_run": "PBE+U relaxation (13 atoms, 128 k-points, spin-polarised, 15 steps): 3.0 min on 16 vCPUs (AMD EPYC)"}, {"method": "r²SCAN+U", "program": "dft", "values": {"magnetic order": "ferromagnetic", "net spin moment": 2.0, "spin moment of Cr": 0.78}, "volume_above_measured_percent": -0.4, "vCPU_hours": 4.8, "longest_run": "r²SCAN+U single point (52 atoms, 24 k-points, spin-polarised, light settings): 3.0 min on 16 vCPUs (AMD EPYC)"}], "hybrid functionals": [{"method": "B3LYP", "program": "dft", "values": {"magnetic order": "ferromagnetic", "net spin moment": 2.0, "spin moment of Cr": 0.74}, "volume_above_measured_percent": 3.2, "vCPU_hours": 185, "longest_run": "B3LYP relaxation (13 atoms, 98 k-points, spin-polarised, 17 steps): 2.6 h on 16 vCPUs (AMD EPYC)"}, {"method": "HSE06", "program": "dft", "values": {"magnetic order": "ferromagnetic", "net spin moment": 2.0, "spin moment of Cr": 0.75}, "volume_above_measured_percent": 0.0, "vCPU_hours": 174, "longest_run": "HSE06 relaxation (13 atoms, 98 k-points, spin-polarised, 12 steps): 1.8 h on 16 vCPUs (AMD EPYC)"}, {"method": "HSE06+D3", "program": "dft", "values": {"magnetic order": "ferromagnetic", "net spin moment": 2.0, "spin moment of Cr": 0.75}, "volume_above_measured_percent": -3.2, "vCPU_hours": 157, "longest_run": "HSE06+D3 relaxation (13 atoms, 98 k-points, spin-polarised, 14 steps): 2.0 h on 16 vCPUs (AMD EPYC)"}, {"method": "HSEsol", "program": "dft", "values": {"magnetic order": "ferromagnetic", "net spin moment": 2.0, "spin moment of Cr": 0.74}, "volume_above_measured_percent": -3.5, "vCPU_hours": 183, "longest_run": "HSEsol relaxation (13 atoms, 98 k-points, spin-polarised, 13 steps): 2.5 h on 16 vCPUs (Intel Xeon)"}, {"method": "PBE0", "program": "dft", "values": {"magnetic order": "ferromagnetic", "net spin moment": 2.0, "spin moment of Cr": 0.75}, "volume_above_measured_percent": -0.1, "vCPU_hours": 205, "longest_run": "PBE0 relaxation (13 atoms, 98 k-points, spin-polarised, 14 steps): 2.9 h on 16 vCPUs (Intel Xeon)"}, {"method": "r²SCAN0", "program": "dft", "values": {"magnetic order": "ferromagnetic", "net spin moment": 2.0, "spin moment of Cr": 0.78}, "volume_above_measured_percent": -1.9, "vCPU_hours": 180, "longest_run": "r²SCAN0 relaxation (13 atoms, 98 k-points, spin-polarised, 14 steps): 2.1 h on 16 vCPUs (AMD EPYC)"}, {"method": "r²SCANh", "program": "dft", "values": {"magnetic order": "ferromagnetic", "net spin moment": 2.0, "spin moment of Cr": 0.76}, "volume_above_measured_percent": -1.0, "vCPU_hours": 181, "longest_run": "r²SCANh relaxation (26 atoms, 32 k-points, spin-polarised, 10 steps): 2.6 h on 16 vCPUs (Intel Xeon)"}]}, "notes_on_the_results": {"notes_on_several_methods": [{"methods": ["PBE+U", "r²SCAN+U", "B3LYP", "HSE06", "HSE06+D3", "HSEsol", "PBE0", "r²SCAN0", "r²SCANh"], "note": "Its relaxed structure has space group C2."}]}}